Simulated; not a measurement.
{"formula": "Fe3PdP4", "space_group": "Pm", "property": "plasma frequency and Fermi velocity", "method": {"name": "r²SCAN", "program": "The DFT code and BoltzTraP2 26.3.1", "known_error": "In our tests on 28 metals, its plasma frequencies missed the measured ones by 13% in the median and were mostly too high, most of all in the magnets Fe and FeSn, at 1.7 and 2.6 times the measured."}, "notes": ["BoltzTraP2 interpolated the bands from 548 irreducible k-points. The sums over the Fermi surface are at 300 K, without spin–orbit coupling. The plasma frequency is Drude's, unscreened. All electrons are taken to have one mean free path λ, which isn't calculated. Correlations that make electrons heavier are left out.", "These are the figures of the magnetic order that is given, and can change much with that order.", "The remaining notes are on the crystal's structure and ground state.", "r²SCAN puts the magnetic metals Cr, Fe and Co too low in energy beside many of their compounds, so one that has been made can seem unstable, most of all where that element is among its competing phases.", "r²SCAN can give a metal moments that are too large, or that the real one lacks, and can choose the wrong order."], "caution": "The crystal's structure or ground state is in some doubt; see the notes after the results.", "structure": {"cell": {"a": 5.165, "b": 3.283, "c": 5.719, "beta": 91.09}, "sites": [["Fe", "1a", 0, 0, 0], ["Fe", "1a", 0.4955, 0, 0.9188], ["Fe", "1b", 0.4994, 0.5, 0.5213], ["Pd", "1b", 0.9986, 0.5, 0.4077], ["P", "1a", 0.3357, 0, 0.2846], ["P", "1a", 0.7795, 0, 0.6512], ["P", "1b", 0.2123, 0.5, 0.8046], ["P", "1b", 0.6717, 0.5, 0.1261]], "relaxed_in": "r²SCAN", "starting_structure": "a guess, made by putting other elements into another crystal's structure, and relaxing or resizing it with learned potentials"}, "values": {"plasma_frequency_eV": 2.59, "rms_fermi_velocity_1e5_m_per_s": 4.32, "resistivity_times_mean_free_path_1e-16_ohm_m2": 32.6, "lowest_plasma_frequency_eV": 1.93, "highest_plasma_frequency_eV": 3.05, "resistivity_times_mean_free_path_along_best_axis_1e-16_ohm_m2": 21.7, "resistivity_times_mean_free_path_along_worst_axis_1e-16_ohm_m2": 64.6, "spin_polarisation_of_current_percent": 32}, "ground_state": {"method": "r²SCAN", "program": "dft", "energy_above_hull_meV_per_atom": 107, "magnetic_order": "ferromagnetic", "kind_of_order_is_decided_in_this_method": false}, "notes_on_the_results": {"notes": ["The plasma frequency is 3.05 eV along b, 2.66 normal to the ab plane and 1.93 along a, with a root mean square of 2.59.", "The resistivity times λ is 21.7 × 10⁻¹⁶ Ω m² along b, 32.8 normal to the ab plane and 64.6 along a, with a harmonic mean of 32.6.", "The mean plasma frequency is 2.11 eV for the majority spin and 1.51 eV for the minority spin, which add in squares. In these sums the two spins have 0.11 and 0.06 states per eV and atom, with root-mean-square velocities of 4.40 and 4.17 × 10⁵ m/s. With one relaxation time, the current's spin polarisation is 32%, in favour of the majority spin.", "The remaining notes are on the crystal's structure and ground state.", "The magnetic order is undecided, since the lowest states are too close to rank with confidence."]}, "run_times": {"this_property": ["r²SCAN single point with band energies, 3 runs (8 atoms, 960 k-points, spin-polarised): from 33 s (bands at 204 k-points) to 38 s (bands at 548 k-points) on 16 vCPUs (AMD EPYC), summing to 1.8 min.", "BoltzTraP2, band interpolation and Boltzmann transport, 2 runs (8 atoms): 4 s (7 bands, 204 irreducible k-points) and 5 s (8 bands, 548 irreducible k-points) on 4 vCPUs (AMD EPYC).", "Together these used 29 vCPU-minutes."]}}